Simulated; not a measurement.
{"formula": "Sr3Fe(CN)3", "space_group": "P-3", "property": "relaxed structure and formation energy", "method": {"name": "r²SCAN", "program": "dft", "known_error": "On compounds other than oxides and halides in our tests, it missed measured formation enthalpies by 0.06 eV per atom and volumes by 1.6% on average. Its competing phases and elements may have used any of our builds. Put on one zero, their energies agreed within 0.13 meV per atom in nine of ten, but about one magnetic run in fifty ended in another state."}, "notes": ["A learned potential took the relaxation's first steps, and DFT finished it. No distortion of lower symmetry was looked for, except any that an order of spins or orbitals brings, so the crystal may be unstable against one.", "The hull is built from a list of measured and predicted phases of these elements, in the same method. Most of those were relaxed by a learned potential and then loosely by DFT, which in a few left the potential's cell as it was.", "In our tests the cohesive energies of 22 transition metals missed by 0.4 eV per atom on average, and a compound carries its elements' errors in proportion.", "r²SCAN can choose the wrong magnetic order, or give one to a crystal that really has none."], "caution": "Some of these results are doubtful; see the notes after them.", "structure": {"cell": {"a": 8.737, "c": 5.377}, "sites": [["Sr", "6g", 0.0603, 0.3644, 0.2469], ["Fe", "2d", "1/3", "2/3", 0.7213], ["C", "6g", 0.1472, 0.4526, 0.7444], ["N", "6g", 0.0229, 0.2979, 0.7539]], "relaxed_in": "r²SCAN", "before_relaxation": {"source": "a guess, made by putting other elements into another crystal's structure, and relaxing or resizing it with learned potentials", "space_group": "P6_3/m", "cell": {"a": 8.718, "c": 5.394}, "sites": [["Sr", "6h", 0.3702, 0.0657, 0.25], ["Fe", "2c", "1/3", "2/3", 0.25], ["C", "6h", 0.1491, 0.6952, 0.25], ["N", "6h", 0.0226, 0.7231, 0.25]]}}, "values": {"formation_energy_eV_per_atom": -0.646, "energy_above_hull_meV_per_atom": 0, "cohesive_energy_eV_per_atom": 5.37, "band_gap_eV": 0.08, "gap_is_direct": false, "least_direct_gap_eV": 0.59, "density_g_per_cm3": 3.71, "volume_Å3_per_atom": 17.78, "magnetic_order": "ferromagnetic", "kind_of_order_is_decided_in_this_method": false, "net_moment_μB_per_formula_unit": 1.0, "dimensions_of_bonding": 3, "is_polar": false, "nearest_neighbours_Å": {"C–N": 1.24, "Fe–C": 1.77, "Sr–N": 2.56}, "neighbours": {"Sr": "4 N at 2.56 to 2.96 Å and 4 C (2 at 2.78, 1 at 2.81 and 1 at 2.96 Å) [1 more N at 3.37 Å]", "Fe": "3 C at 1.77 Å [FeC₃ trigonal plane]", "C": "1 N at 1.24 Å, 1 Fe at 1.77 Å (N–C–Fe 176°) and 4 Sr (2 at 2.78, 1 at 2.81 and 1 at 2.96 Å)", "N": "1 C at 1.24 Å and 4 Sr at 2.56 to 2.96 Å"}, "shortest_distances_of_other_pairs_Å": {"Sr–Fe": 3.32, "Sr–Sr": 3.97}, "lowest_mixture_of_other_formulas": [{"formula": "SrCN2", "space_group": "Pnma", "share_of_atoms": 0.545, "formation_energy_eV_per_atom": -0.982, "structure_is_from": "the Materials Project"}, {"formula": "Sr2C3", "space_group": "C2/m", "share_of_atoms": 0.273, "formation_energy_eV_per_atom": -0.172, "structure_is_from": "our own calculations"}, {"formula": "Fe", "share_of_atoms": 0.1}, {"formula": "Sr2N", "space_group": "R-3m", "share_of_atoms": 0.082, "formation_energy_eV_per_atom": -0.683, "structure_is_from": "the Materials Project"}], "energy_above_that_mixture_meV_per_atom": -7}, "notes_on_the_results": {"notes": ["The crystal's relaxation began in space group P6_3/m with 20 atoms in the primitive cell, and didn't keep that symmetry.", "Through its 4 N, Sr shares edges with 4 Sr, and corners with 4 Sr (Sr–N–Sr 136 to 159°). That count leaves out Fe and C.", "The formation energy is relative to fcc Sr (ferromagnetic in r²SCAN, unlike the real metal; the moments lower that metal by about 8 meV per Sr atom), ferromagnetic bcc Fe, graphite and N₂ molecules.", "Another structure of this formula, one built by analogy with a form of Sr₃CoC₃N₃, in space group P6_3/m, lies 1 meV per atom above the crystal, which counts as a tie, and has nearly the same volume.", "The magnetic order is undecided, since the lowest states are too close to rank with confidence.", "The band gap is indirect, from a point near k = (0.63, −0.37, 0.48) to a point near k = (0, 0, 0.05). Both edges of the gap belong to the minority spin. The least direct gap within one spin lies at a point near k = (0.39, −0.25, 0.11). Here k is in the reciprocal axes of the conventional cell.", "Calculated moments can open a gap as narrow as this crystal's in one that is really a metal, as r²SCAN's do in TaSe₂, though a real gap may also be wider."]}, "run_times": {"relaxation_and_ground_state": ["The learned potential PET-OMat, first guess at the structure, which DFT may not use (20 atoms): 10 s on 4 vCPUs (AMD EPYC).", "r²SCAN single point (20 atoms, 45 k-points, spin-polarised): 34 s on 4 vCPUs (AMD EPYC).", "r²SCAN single point, 17 runs: from 7 s (20 atoms, 200 k-points, light settings) to 72 s (40 atoms, 144 k-points, spin-polarised, light settings) on 16 vCPUs (AMD EPYC), summing to 7.4 min.", "r²SCAN relaxation, 7 runs (spin-polarised): from 23 s (20 atoms, 112 k-points, 7 steps) to 47 s (40 atoms, 48 k-points, 6 steps) on 16 vCPUs (AMD EPYC), summing to 4.0 min.", "r²SCAN relaxation, 2 runs (40 atoms, 48 k-points, spin-polarised): 96 s (15 steps) and 1.7 min (13 steps) on 16 vCPUs (Intel Xeon).", "r²SCAN single point, 10 runs (spin-polarised): from 47 s (20 atoms, 200 k-points, light settings) to 21 min (40 atoms, 72 k-points) on 4 vCPUs (Intel Xeon), summing to 56 min.", "r²SCAN single point, 4 runs (40 atoms, spin-polarised): from 40 s to 2.2 min (both of those: 150 k-points) on 16 vCPUs (Intel Xeon), summing to 4.3 min.", "r²SCAN single point with band energies (20 atoms, 243 k-points, bands at 104 k-points, spin-polarised): 40 s on 16 vCPUs (Intel Xeon).", "r²SCAN single point with band energies, 2 runs (20 atoms, 243 k-points, spin-polarised): 95 s (bands at 30 k-points) and 3.8 min (bands at 26 k-points) on 4 vCPUs (Intel Xeon).", "Together these used 9.4 vCPU-hours."]}}